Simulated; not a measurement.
{"formula": "TlCu3Te3", "space_group": "R-3", "property": "electric field gradients and quadrupole couplings", "method": {"name": "r²SCAN+rVV10", "program": "dft", "known_error": "In our tests on 74 crystals, 83 quadrupole couplings of various elements lay typically 10% from the measured ones, and within 25% four times in five, though small ones can be far off."}, "notes": ["The gradients are for atoms at rest. Vzz is the tensor's principal value of largest size. A coupling is the size of eQVzz/h, for the isotope's tabulated quadrupole moment Q (Stone, IAEA, INDC(NDS)-0833, 2021).", "Spin–orbit coupling is left out, which can move the gradients at and beside Tl and Te. In our tests it moved some heavy elements' by next to nothing, and Bi's in Bi₂Se₃ by over half.", "We haven't compared a gradient at Tl with measurement, so the known error doesn't cover it."], "caution": "Some of these results are doubtful; see the notes after them.", "structure": {"cell": {"a": 7.067, "c": 24.858}, "sites": [["Tl", "6c", 0, 0, 0.164], ["Cu", "18f", 0.0067, 0.3256, 0.9701], ["Te", "18f", 0.0069, 0.3456, 0.0735]], "relaxed_in": "r²SCAN+rVV10", "starting_structure": "a calculated one from the Alexandria database"}, "values": {"sites": {"Tl": {"Vzz_1e21_V_per_m2": -9.45, "asymmetry": 0.0}, "Cu": {"Vzz_1e21_V_per_m2": 1.35, "asymmetry": 0.67, "Vzz_axis": "at 18° to its shortest bond (to Te)", "isotope": "63Cu", "quadrupole_coupling_size_MHz": 7.18, "highest_NQR_line_MHz": 3.85}, "Te": {"Vzz_1e21_V_per_m2": -6.71, "asymmetry": 0.61}}}, "ground_state": {"method": "r²SCAN+rVV10", "program": "dft", "energy_above_hull_meV_per_atom": 41, "magnetic_order": "none"}, "notes_on_the_results": {"notes": ["By Löwdin's projections, Cu's d orbitals hold 9.76 electrons, and dxy + dx²−y² − (dxz + dyz)/2 − dz² is +0.03, with z along the axis of Vzz. These counts move charge from anions to cations, so they compare only between sites with like neighbours, and to about 0.03 electron. A positive imbalance makes Vzz more positive, but uneven p orbitals, which aren't counted, often outweigh it.", "At Tl and Te, a coarser mesh of k-points may change the gradient by up to a quarter, or by 0.04 × 10²¹ V/m² where it is small."]}, "run_times": {"this_property": ["r²SCAN+rVV10 single point with electric field gradients, 2 runs (14 atoms): 14 s (648 k-points) and 24 s (245 k-points) on 16 vCPUs.", "r²SCAN+rVV10 single point (14 atoms, 245 k-points): 32 s on 16 vCPUs (Intel Xeon).", "Together these used 19 vCPU-minutes."]}}